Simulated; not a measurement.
{"formula": "Fe4Rh2Pd2Pt", "space_group": "C2/m", "property": "band gap", "method": {"name": "HSE06, without phonons or spin–orbit coupling", "program": "dft", "known_error": "In our tests HSE06 closed several narrow gaps, of up to 0.3 eV, and an optical one of 0.75 eV. A zero can also be false where the real crystal has a lower symmetry."}, "notes": ["The remaining notes are on the crystal's structure and ground state.", "r²SCAN puts the magnetic metals Cr, Fe and Co too low in energy beside many of their compounds, so one that has been made can seem unstable, most of all where that element is among its competing phases.", "The magnetic orders were compared without spin–orbit coupling, which is strong on Rh, and can change which is lowest.", "r²SCAN can give a metal moments that are too large, or that the real one lacks, and can choose the wrong order."], "structure": {"cell": {"a": 11.728, "b": 3.663, "c": 6.085, "beta": 108.59}, "sites": [["Fe", "4i", 0.2271, 0, 0.334], ["Fe", "4i", 0.4466, 0, 0.6697], ["Rh", "4i", 0.1126, 0, 0.6525], ["Pd", "4i", 0.332, 0, 0.9915], ["Pt", "2a", 0, 0, 0]], "relaxed_in": "r²SCAN", "starting_structure": "a calculated one from the Alexandria database"}, "values": {"band_gap_eV": 0.0}, "ground_state": {"method": "r²SCAN", "program": "dft", "energy_above_hull_meV_per_atom": 95, "band_gap_eV": 0.0, "band_gap_with_spin_orbit_eV": 0.0, "magnetic_order": "ferromagnetic"}, "notes_on_the_results": {"notes": ["Neither spin has a gap at the Fermi level in HSE06."]}, "run_times": {"this_property": ["HSE06 single point with band energies (9 atoms, 135 k-points, bands at 15 k-points, spin-polarised): 82 s on 16 vCPUs (Intel Xeon).", "HSE06 single point (9 atoms, 135 k-points, spin-polarised): 43 s on 16 vCPUs (AMD EPYC).", "Together these used 33 vCPU-minutes."]}}